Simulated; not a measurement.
{"formula": "BaSrSnSe4", "space_group": "Ama2", "property": "surface energy and band edges", "of": {"face": "(1 0 0)", "termination": "half a plane of Ba, with Se at 0.66 Å beneath it as cut"}, "method": {"name": "r²SCAN+rVV10 on a slab, with HSE06 for the band edges that are marked so", "program": "dft", "known_error": "In our tests on ten faces, ionisation energies were on average 0.4 eV off in HSE06 and 0.8 in r²SCAN, and up to 1.1 and 1.7 too low (MgO), and seven faces' affinities 0.3 and 0.4 eV off on average, and up to 0.9 and 1.2; the surface energy is untested."}, "notes": ["The band edges are the crystal's own, and leave out the face's states in the gap.", "The cut leaves half of one plane on each side, and a face that ends in a whole plane can have very different values.", "The slab is bare and stoichiometric. A learned potential (PET-OMat) chose its cut and starting positions, from which r²SCAN+rVV10 relaxed it, with its middle held. A reconstruction may have been missed.", "The remaining notes are on the crystal's structure and ground state.", "The gap in r²SCAN+rVV10 is typically 20 to 30% too narrow, by our tests.", "With spin–orbit coupling a gap in r²SCAN+rVV10 is usually too narrow, so it needn't be nearer the real one than the gap without."], "structure": {"cell": {"a": 10.942, "b": 10.936, "c": 7.542}, "sites": [["Ba", "4a", 0, 0, 0], ["Sr", "4b", 0.25, 0.1944, 0.4575], ["Sn", "4b", 0.25, 0.2788, 0.9792], ["Se", "4b", 0.25, 0.0758, 0.8113], ["Se", "4b", 0.25, 0.4396, 0.7395], ["Se", "8c", 0.0605, 0.2785, 0.1739]], "relaxed_in": "r²SCAN+rVV10", "starting_structure": "a calculated one, made by putting other elements into a structure from the Materials Project or the Crystallography Open Database and relaxing it with the learned potential PET-OMat", "slab": {"atoms": 56, "thickness_A": 21.9, "surface_cell": {"a": 7.54, "b": 10.94, "gamma": 90.0}}}, "values": {"surface_energy_J_per_m2": 0.49, "ionisation_energy_eV": 4.85, "electron_affinity_eV": 2.45, "ionisation_energy_hse06_eV": 5.12, "electron_affinity_hse06_eV": 2.26, "gap_at_face_eV": 2.04, "filled_surface_states_above_valence_top_eV": 0.35, "tensile_surface_stress_averaged_over_directions_N_per_m": 0.1, "outer_atoms_move_out_from_slab_middle_A": {"Ba": -0.32}}, "ground_state": {"method": "r²SCAN+rVV10", "program": "dft", "energy_above_hull_meV_per_atom": 20, "magnetic_order": "none"}, "notes_on_the_results": {"notes": ["The cut breaks 9.7 Ba–Se (3.19 to 3.51 Å) bonds per nm², besides 4.9 Sr–Se (3.78 Å) contacts, for the two new faces together.", "The values leave out spin–orbit coupling, which takes the crystal's gap from 2.39 to 2.27 eV, and can move both band edges."]}, "run_times": {"this_property": ["The learned potential PET-OMat, first guess at the structure, which DFT may not use (14 atoms): 10 s on 4 vCPUs (AMD EPYC).", "The learned potential PET-OMat, screening and relaxations of candidate slabs, 3 runs (at most 128 atoms): from 45 s (1 face) to 9.1 min (13 faces) on 16 vCPUs (AMD EPYC), summing to 11 min.", "r²SCAN+rVV10 relaxation in a fixed cell, 6 runs (6 k-points, cell with vacuum): from 34 s (28 atoms, 6 steps) to 2.0 min (70 atoms, 6 steps) on 16 vCPUs, summing to 6.7 min.", "r²SCAN+rVV10 single point, 7 runs (cell with vacuum): from 17 s (42 atoms, 2 k-points) to 63 s (70 atoms, 6 k-points) on 16 vCPUs (AMD EPYC), summing to 3.4 min.", "r²SCAN+rVV10 single point, 5 runs: from 29 s (14 atoms, 30 k-points) to 47 s (28 atoms, 18 k-points) on 4 vCPUs (AMD EPYC), summing to 3.4 min.", "r²SCAN+rVV10 single point with band energies, 3 runs (6 k-points, cell with vacuum): from 88 s (42 atoms, bands at 17 k-points) to 3.4 min (70 atoms, bands at 14 k-points) on 16 vCPUs (AMD EPYC), summing to 6.9 min.", "r²SCAN+rVV10 single point with band energies, 2 runs (14 atoms, bands at 1 k-point): 15 s (18 k-points) and 21 s (32 k-points) on 4 vCPUs (AMD EPYC).", "HSE06 single point (14 atoms, 32 k-points): 37 s on 16 vCPUs (AMD EPYC).", "HSE06 single point, 3 runs (cell with vacuum): from 71 s (28 atoms, 4 k-points) to 84 s (42 atoms, 2 k-points) on 16 vCPUs (AMD EPYC), summing to 3.9 min.", "Together these used 9.0 vCPU-hours.", "These runs were for 3 cuts of its faces together."]}}